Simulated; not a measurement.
{"material": "Mg₂Y on Cd₂SeTe(001)", "family": "metallic compounds on III–V and II–VI semiconductors", "design": {"semiconductor": "Cd2SeTe", "face": "(001)", "contact": "Mg2Y"}, "name": "Mg₂Y on Cd₂SeTe(001)", "semiconductor": "Cd2SeTe", "semiconductor_face": "(001)", "contact": "Mg2Y", "contact_structure": "relaxed from COD 1538856", "contact_space_group": "P6_3/mmc", "spin": "none, so any magnetic order is left out", "terminating_element": null, "segregated_element": null, "method": "Periodic cells of alternating semiconductor and contact, each with two interfaces and its own orientation of the contact, which takes the strain. The learned potential PET-MAD chose each cell's endings and arrangement. Our DFT code then relaxed all but the semiconductor's middle in r²SCAN (PAW, 480 eV). A barrier joins r²SCAN's Fermi level to the bulk's HSE06 band edges through the electrostatic potential in that middle, with spin–orbit coupling in the valence edge. It and the interface energy are means of the cell's two interfaces. The interface energy is against the bulk semiconductor and the strained contact, whose strain energy is the learned potential's, at the chemical potentials given, which are in the middle of any range that is left free, and against the pure element for any added atoms. That with no reservoir has each cell at the potentials that favour it least, of those that the two crystals allow with the difference between the two mixed elements held as given. A relaxation has settled once its forces are under 0.12 eV/Å and the next step promises under 0.03 eV, or once they are under 0.35 eV/Å and two steps have gained under 0.03 eV.", "check_against_measurements": {"summary": "This method failed its comparison with measurements on such contacts. Against 47 published barriers of cleanly laid contacts on III–V crystals, nearly all pure metals and two on an antimony-covered face, it was 0.30 eV off (root mean square), and 0.19 eV too low on average. The difference between two contacts on one crystal was 0.22 eV off, which is worse than the 0.17 eV of predicting none, though the difference between two semiconductors under one metal did beat that. These compounds, the ordered alloys and interface energies are unchecked. So these values are this method's, and aren't known to be a real contact's.", "properties": {}}, "notes": ["every interface is clean and at 0 K; the search lets the outer 3 to 4 Å of each crystal mix, which for a reactive metal can take up most or all of the contact, as that may be only 11 Å thick", "the search is short and can miss the lowest arrangement, and the barriers have no image lowering or band bending", "the k-mesh is shifted to leave out the zone's centre, so states at a band's very edge aren't sampled; a negative barrier means that the Fermi level lies in the band, and its size is rough", "VASP supplied the band edges' small steps from the k-mesh to the true extrema, and the spin–orbit shift", "the two mixed elements' chemical potentials differ as the energies of formation of CdSe and CdTe do, or as nearly as the contact allows", "Cd₂SeTe is an ordered crystal, which stands for the alloy with equal parts", "a parent compound's calculated gap is 0.2 to 0.4 eV too narrow, so this crystal's is probably narrower than the real alloy's", "the comparison with measurements above has no II–VI crystal; in a separate one, electron barriers on ZnS, ZnTe and CdTe were nearly 0.4 eV too low"], "caution": "Some of these results are doubtful; see the notes after them.", "electron_barrier_eV": -0.08, "hole_barrier_eV": 1.17, "hse06_band_gap_eV": 1.1, "interface_energy_J_per_m2": -1.51, "interface_energy_with_no_reservoir_J_per_m2": -1.07, "values_are": "means over the cells", "cells_without_a_result": 0, "barrier_standard_error_eV": 0.14, "barrier_standard_error_is": "from the 0.14 eV by which such a contact's cells usually scatter", "chemical_potentials_against_the_elements_eV": {"Cd": -0.55, "Se": -0.95, "Te": -0.55, "Mg": -0.09, "Y": -0.18}, "cells": [{"contact_face": "(0001)", "contact_strains_percent": [5.1, 1.2], "area_angstrom2": 101.3, "formula": "Cd45Mg39Se27Te27Y23", "electron_barrier_eV": -0.08, "hole_barrier_eV": 1.17, "interface_energy_J_per_m2": -1.51, "depth_of_the_deepest_atom_whose_bonding_differs_from_the_bulks_angstrom": 3.6, "k_mesh": [4, 2, 1], "largest_force_eV_per_angstrom": 0.041, "relaxation_settled": true, "thickest_mixed_layer_angstrom": 6.1, "contact_atoms": 62, "contact_atoms_over_3.6_angstrom_from_the_semiconductors": 26, "structure_from_the_learned_potential": {"lattice_angstrom": [[4.5, 4.501, 0.0], [-13.501, 9.002, 0.0], [4.324, 0.232, 46.752]], "species": ["Mg", "Mg", "Mg", "Mg", "Mg", "Mg", "Mg", "Mg", "Mg", "Se", "Cd", "Te", "Te", "Te", "Cd", "Mg", "Mg", "Y", "Y", "Se", "Se", "Te", "Mg", "Y", "Se", "Se", "Cd", "Y", "Cd", "Y", "Cd", "Te", "Te", "Te", "Cd", "Cd", "Cd", "Cd", "Cd", "Se", "Se", "Se", "Se", "Se", "Cd", "Cd", "Cd", "Cd", "Cd", "Te", "Te", "Te", "Te", "Te", "Cd", "Cd", "Cd", "Cd", "Cd", "Se", "Se", "Se", "Se", "Se", "Cd", "Cd", "Cd", "Cd", "Cd", "Te", "Te", "Te", "Te", "Te", "Cd", "Cd", "Cd", "Cd", "Cd", "Se", "Se", "Se", "Se", "Se", "Cd", "Cd", "Cd", "Cd", "Cd", "Te", "Te", "Te", "Te", "Te", "Cd", "Cd", "Cd", "Cd", "Cd", "Se", "Se", "Se", "Se", "Se", "Cd", "Mg", "Cd", "Y", "Y", "Te", "Cd", "Te", "Te", "Te", "Cd", "Mg", "Mg", "Y", "Cd", "Se", "Te", "Se", "Y", "Y", "Y", "Mg", "Mg", "Mg", "Mg", "Mg", "Mg", "Mg", "Mg", "Mg", "Y", "Y", "Y", "Mg", "Mg", "Mg", "Y", "Y", "Y", "Mg", "Mg", "Mg", "Mg", "Mg", "Mg", "Mg", "Mg", "Mg", "Y", "Y", "Y", "Mg", "Mg", "Mg", "Y", "Y", "Y"], "cartesian_positions_angstrom": [[-4.702, 7.602, -18.314], [-7.073, 5.408, -18.228], [-8.814, 11.553, -17.882], [1.196, 6.02, -18.144], [-10.852, 9.243, -17.73], [-7.67, 8.719, -18.102], [-1.11, 3.815, -18.059], [-1.822, 6.849, -18.053], [-0.343, 0.984, -18.0], [-9.272, 6.798, -17.176], [1.626, 3.217, -16.844], [-5.709, 8.09, -15.711], [-4.397, 3.339, -15.924], [-9.768, 9.993, -14.873], [-12.875, 9.003, -15.312], [-7.014, 10.734, -15.494], [-1.711, 1.976, -15.377], [-0.803, 5.043, -14.961], [-8.349, 7.249, -14.612], [1.83, 4.375, -14.332], [-2.938, 6.203, -13.523], [-10.574, 6.652, -12.784], [-0.932, 7.959, -13.204], [-4.872, 8.215, -12.795], [-1.291, 3.076, -13.018], [-7.038, 5.357, -13.06], [-8.127, 9.205, -12.14], [1.345, 2.236, -12.701], [-13.114, 8.414, -12.426], [-2.244, 4.892, -11.054], [-7.578, 6.811, -10.768], [-9.868, 10.99, -10.724], [0.181, 6.874, -10.9], [-4.63, 6.846, -10.172], [0.027, 0.551, -9.652], [-4.655, 9.663, -9.196], [0.543, 3.473, -9.559], [-9.131, 8.46, -9.057], [-4.696, 4.227, -8.751], [-11.392, 8.96, -7.85], [-6.962, 4.49, -7.634], [-6.838, 9.044, -7.776], [2.408, 4.534, -7.89], [-2.165, 4.522, -8.005], [-6.75, 11.252, -6.324], [-2.25, 6.751, -6.324], [-6.75, 6.751, -6.324], [-11.251, 11.252, -6.324], [-2.25, 2.25, -6.324], [-9.0, 6.751, -4.631], [0.0, 6.751, -4.631], [-4.5, 6.751, -4.631], [-9.0, 11.252, -4.631], [0.0, 2.25, -4.631], [-9.0, 9.002, -2.94], [-4.5, 4.501, -2.94], [-4.5, 9.002, -2.94], [0.0, 0.0, -2.94], [0.0, 4.501, -2.94], [-11.251, 9.002, -1.47], [-6.75, 4.501, -1.47], [-6.75, 9.002, -1.47], [2.25, 4.501, -1.47], [-2.25, 4.501, -1.47], [-6.75, 11.252, 0.0], [-2.25, 6.751, 0.0], [-6.75, 6.751, 0.0], [-11.251, 11.252, 0.0], [-2.25, 2.25, 0.0], [-9.0, 6.751, 1.693], [0.0, 6.751, 1.693], [-4.5, 6.751, 1.693], [-9.0, 11.252, 1.693], [0.0, 2.25, 1.693], [-9.0, 9.002, 3.384], [-4.5, 4.501, 3.384], [-4.5, 9.002, 3.384], [0.0, 0.0, 3.384], [0.0, 4.501, 3.384], [-11.251, 9.002, 4.854], [-6.75, 4.501, 4.854], [-6.75, 9.002, 4.854], [2.25, 4.501, 4.854], [-2.25, 4.501, 4.854], [-6.75, 11.252, 6.324], [-2.25, 6.751, 6.324], [-6.75, 6.751, 6.324], [-11.251, 11.252, 6.324], [-2.25, 2.25, 6.324], [-9.002, 6.807, 8.053], [-0.002, 6.724, 7.994], [-4.506, 6.717, 8.004], [-8.994, 11.279, 8.062], [-0.002, 2.247, 8.038], [-4.269, 8.998, 9.609], [-0.101, 4.516, 9.691], [-4.609, 4.456, 9.672], [-9.13, 9.046, 9.774], [-13.405, 9.029, 9.758], [-6.662, 9.009, 11.021], [2.219, 4.483, 11.135], [-2.356, 4.46, 11.161], [-2.219, 8.66, 11.237], [-11.27, 9.131, 11.395], [-6.627, 6.548, 12.002], [2.267, 2.415, 12.577], [-1.797, 2.075, 12.621], [-6.468, 9.383, 13.748], [-2.49, 4.891, 13.874], [-8.832, 7.073, 13.923], [-11.663, 9.133, 14.298], [-4.585, 7.05, 14.212], [-8.822, 11.275, 14.274], [-0.099, 6.888, 14.433], [0.038, 2.92, 14.51], [-2.128, 7.717, 16.293], [-9.062, 8.805, 16.256], [-11.1, 11.396, 16.32], [-8.311, 5.688, 16.537], [-6.5, 9.364, 16.627], [-0.989, 0.847, 16.716], [-2.718, 5.021, 16.736], [0.161, 5.15, 17.004], [-7.528, 12.136, 17.184], [-5.408, 6.639, 17.175], [-9.679, 10.095, 19.024], [-3.355, 8.792, 19.094], [-2.02, 2.733, 19.101], [-8.768, 7.164, 19.106], [-4.906, 3.528, 19.105], [0.922, 1.909, 19.204], [-2.698, 5.778, 19.247], [3.177, 4.002, 19.263], [-6.432, 9.432, 19.282], [0.243, 4.956, 20.839], [-11.771, 7.864, 20.868], [-5.67, 6.484, 20.848], [-0.793, 1.39, 21.551], [-8.322, 8.927, 21.507], [-2.147, 7.518, 21.565], [-10.787, 11.377, 22.144], [-4.692, 9.957, 22.111], [-3.201, 3.947, 22.087], [-0.23, 3.204, 23.919], [-7.72, 10.694, 23.907], [-6.175, 4.776, 23.912], [1.941, 5.374, 23.929], [-10.038, 8.384, 23.939], [-4.015, 6.944, 23.894], [-0.931, 6.142, 23.941], [-12.968, 9.099, 23.911], [-6.943, 7.679, 23.899], [-10.767, 11.384, 25.746], [-4.731, 9.988, 25.783], [-3.201, 3.92, 25.764], [-0.762, 1.362, 26.286], [-8.209, 8.931, 26.372], [-2.266, 7.504, 26.253], [0.274, 4.847, 27.013], [-11.753, 7.844, 26.888], [-5.769, 6.518, 26.928]]}, "structure_relaxed_in_r2scan": {"lattice_angstrom": [[4.5, 4.501, 0.0], [-13.501, 9.002, 0.0], [4.275, 0.304, 46.718]], "species": ["Mg", "Mg", "Mg", "Mg", "Mg", "Mg", "Mg", "Mg", "Mg", "Se", "Cd", "Te", "Te", "Te", "Cd", "Mg", "Mg", "Y", "Y", "Se", "Se", "Te", "Mg", "Y", "Se", "Se", "Cd", "Y", "Cd", "Y", "Cd", "Te", "Te", "Te", "Cd", "Cd", "Cd", "Cd", "Cd", "Se", "Se", "Se", "Se", "Se", "Cd", "Cd", "Cd", "Cd", "Cd", "Te", "Te", "Te", "Te", "Te", "Cd", "Cd", "Cd", "Cd", "Cd", "Se", "Se", "Se", "Se", "Se", "Cd", "Cd", "Cd", "Cd", "Cd", "Te", "Te", "Te", "Te", "Te", "Cd", "Cd", "Cd", "Cd", "Cd", "Se", "Se", "Se", "Se", "Se", "Cd", "Cd", "Cd", "Cd", "Cd", "Te", "Te", "Te", "Te", "Te", "Cd", "Cd", "Cd", "Cd", "Cd", "Se", "Se", "Se", "Se", "Se", "Cd", "Mg", "Cd", "Y", "Y", "Te", "Cd", "Te", "Te", "Te", "Cd", "Mg", "Mg", "Y", "Cd", "Se", "Te", "Se", "Y", "Y", "Y", "Mg", "Mg", "Mg", "Mg", "Mg", "Mg", "Mg", "Mg", "Mg", "Y", "Y", "Y", "Mg", "Mg", "Mg", "Y", "Y", "Y", "Mg", "Mg", "Mg", "Mg", "Mg", "Mg", "Mg", "Mg", "Mg", "Y", "Y", "Y", "Mg", "Mg", "Mg", "Y", "Y", "Y"], "cartesian_positions_angstrom": [[-4.644, 7.541, -18.304], [-7.033, 5.322, -18.238], [-8.833, 11.496, -17.838], [1.238, 5.948, -18.111], [-10.862, 9.173, -17.715], [-7.663, 8.648, -18.065], [-1.089, 3.753, -18.071], [-1.759, 6.775, -18.049], [-0.324, 0.951, -18.007], [-9.164, 6.683, -17.141], [1.627, 3.143, -16.814], [-5.688, 8.006, -15.733], [-4.408, 3.263, -15.958], [-9.692, 9.965, -14.968], [-12.741, 8.973, -15.27], [-6.943, 10.692, -15.551], [-1.706, 1.828, -15.377], [-0.866, 4.947, -15.006], [-8.305, 7.18, -14.583], [1.745, 4.317, -14.274], [-2.924, 6.141, -13.488], [-10.593, 6.617, -12.783], [-0.932, 7.891, -13.246], [-4.833, 8.178, -12.828], [-1.411, 2.997, -13.037], [-7.005, 5.304, -13.011], [-8.265, 9.219, -12.236], [1.202, 2.235, -12.574], [-13.277, 8.395, -12.409], [-2.165, 4.811, -11.014], [-7.521, 6.907, -10.838], [-9.934, 10.886, -10.698], [0.147, 6.968, -10.851], [-4.609, 6.952, -10.155], [0.067, 0.613, -9.755], [-4.673, 9.782, -9.188], [0.702, 3.72, -9.697], [-9.172, 8.44, -9.038], [-4.721, 4.365, -8.75], [-11.417, 8.954, -7.79], [-6.996, 4.505, -7.626], [-6.847, 9.054, -7.774], [2.482, 4.536, -7.852], [-2.191, 4.532, -7.969], [-6.75, 11.252, -6.324], [-2.25, 6.751, -6.324], [-6.75, 6.751, -6.324], [-11.251, 11.252, -6.324], [-2.25, 2.25, -6.324], [-9.0, 6.751, -4.631], [0.0, 6.751, -4.631], [-4.5, 6.751, -4.631], [-9.0, 11.252, -4.631], [0.0, 2.25, -4.631], [-9.0, 9.002, -2.94], [-4.5, 4.501, -2.94], [-4.5, 9.002, -2.94], [0.0, 0.0, -2.94], [0.0, 4.501, -2.94], [-11.251, 9.002, -1.47], [-6.75, 4.501, -1.47], [-6.75, 9.002, -1.47], [2.25, 4.501, -1.47], [-2.25, 4.501, -1.47], [-6.75, 11.252, 0.0], [-2.25, 6.751, 0.0], [-6.75, 6.751, 0.0], [-11.251, 11.252, 0.0], [-2.25, 2.25, 0.0], [-9.0, 6.751, 1.693], [0.0, 6.751, 1.693], [-4.5, 6.751, 1.693], [-9.0, 11.252, 1.693], [0.0, 2.25, 1.693], [-9.0, 9.002, 3.384], [-4.5, 4.501, 3.384], [-4.5, 9.002, 3.384], [0.0, 0.0, 3.384], [0.0, 4.501, 3.384], [-11.251, 9.002, 4.854], [-6.75, 4.501, 4.854], [-6.75, 9.002, 4.854], [2.25, 4.501, 4.854], [-2.25, 4.501, 4.854], [-6.75, 11.252, 6.324], [-2.25, 6.751, 6.324], [-6.75, 6.751, 6.324], [-11.251, 11.252, 6.324], [-2.25, 2.25, 6.324], [-9.004, 6.814, 8.037], [-0.0, 6.716, 7.985], [-4.506, 6.707, 7.988], [-8.99, 11.277, 8.055], [-0.002, 2.251, 8.029], [-4.299, 8.999, 9.6], [-0.121, 4.513, 9.717], [-4.601, 4.449, 9.683], [-9.117, 9.047, 9.793], [-13.405, 9.029, 9.767], [-6.66, 8.969, 11.023], [2.215, 4.499, 11.109], [-2.368, 4.478, 11.171], [-2.238, 8.62, 11.19], [-11.264, 9.167, 11.376], [-6.624, 6.498, 12.0], [2.271, 2.441, 12.572], [-1.837, 2.067, 12.644], [-6.466, 9.386, 13.762], [-2.495, 4.882, 13.914], [-8.848, 7.075, 13.864], [-11.512, 9.096, 14.306], [-4.664, 6.968, 14.248], [-8.814, 11.313, 14.271], [-0.218, 6.924, 14.437], [0.033, 2.877, 14.513], [-2.191, 7.723, 16.368], [-9.102, 8.817, 16.237], [-11.106, 11.422, 16.302], [-8.371, 5.771, 16.5], [-6.523, 9.35, 16.635], [-0.953, 0.931, 16.761], [-2.731, 4.862, 16.777], [0.186, 5.233, 17.005], [-7.522, 12.164, 17.213], [-5.431, 6.579, 17.232], [-9.718, 10.103, 19.043], [-3.318, 8.837, 19.084], [-1.994, 2.767, 19.036], [-8.803, 7.177, 19.086], [-4.896, 3.55, 19.097], [0.917, 1.913, 19.176], [-2.663, 5.815, 19.21], [3.138, 4.02, 19.232], [-6.454, 9.449, 19.272], [0.277, 4.976, 20.828], [-11.797, 7.89, 20.906], [-5.628, 6.458, 20.887], [-0.788, 1.4, 21.527], [-8.351, 8.943, 21.507], [-2.146, 7.53, 21.57], [-10.781, 11.38, 22.19], [-4.68, 9.94, 22.098], [-3.137, 3.966, 22.085], [-0.212, 3.213, 23.887], [-7.709, 10.684, 23.896], [-6.153, 4.785, 23.912], [1.966, 5.368, 23.919], [-10.041, 8.353, 23.918], [-4.003, 6.936, 23.889], [-0.913, 6.143, 23.942], [-12.973, 9.087, 23.892], [-6.939, 7.667, 23.898], [-10.779, 11.364, 25.738], [-4.699, 9.977, 25.766], [-3.175, 3.892, 25.746], [-0.743, 1.361, 26.261], [-8.235, 8.93, 26.35], [-2.273, 7.538, 26.224], [0.296, 4.824, 26.93], [-11.774, 7.863, 26.871], [-5.749, 6.504, 26.895]]}}], "notes_on_the_results": {"notes": ["in cell 1 the two interfaces together are rich in the semiconductor's anions, as the search could choose among a face's endings and add atoms; a real contact with fewer to draw on could have another barrier", "at electron barriers under 0.14 eV the Fermi level is inside r²SCAN's own conduction band, whose electrons may hold the barrier up", "in its cell the two crystals have mixed, so the interface isn't abrupt: the barrier there is that of the mixed layer found, and not of the contact's own crystal and face, and the interface energy includes the heat of that reaction, as far as this thin cell and short search let it go", "the search could add or remove atoms at the chemical potentials given, as if from a reservoir, and the interface energy includes what that gained; had the two crystals been their only source, with pure elements left over or the alloy's proportions shifted, the same cells would give −1.07 J/m², or less if those elements reacted in turn", "along (001) this ordered alloy is a stack of pure planes, and the search tried only three of each face's four endings, so which parent compound's layer meets the contact, and a surplus of up to a plane, may come from that limit or from only a slight preference"]}, "run_times": ["structure search with the learned potential PET-MAD (161 atoms): 851 s on 16 vCPUs (AMD EPYC).", "r²SCAN relaxation in our DFT code (161 atoms): 1,078 s on 16 vCPUs (Intel Xeon).", "r²SCAN single point in our DFT code (161 atoms): 990 s on 60 vCPUs (Intel Xeon)."]}